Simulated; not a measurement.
{"formula": "Sc2Pd2Zn3", "space_group": "C2/m", "property": "relaxed structure and formation energy", "method": {"name": "r²SCAN", "program": "dft", "known_error": "On alloys and other crystals with few anions or none in our tests, it missed measured formation enthalpies by 0.05 eV per atom and volumes by 1.5% on average. Its competing phases and elements may have used any of our builds. Put on one zero, their energies agreed within 0.13 meV per atom in nine of ten, but about one magnetic run in fifty ended in another state."}, "notes": ["A learned potential took the relaxation's first steps, and DFT finished it. No distortion of lower symmetry was looked for, except any that an order of spins or orbitals brings, so the crystal may be unstable against one.", "The hull is built from a list of measured and predicted phases of these elements, in the same method. Most of those were relaxed by a learned potential and then loosely by DFT, which in a few left the potential's cell as it was.", "In our tests the cohesive energies of 22 transition metals missed by 0.4 eV per atom on average, and a compound carries its elements' errors in proportion.", "The states at the Fermi level are averaged over about 0.1 eV.", "A label such as Zn1 counts that element's sites, in the structure's order.", "The formation energy is relative to hcp Sc (ferromagnetic in r²SCAN, unlike the real metal; the moments lower that metal by about 40 meV per Sc atom), fcc Pd (ferromagnetic in r²SCAN, unlike the real metal; the moments lower that metal by about 10 meV per Pd atom) and hcp Zn.", "Our list of phases has no other structure of this formula, so none was compared."], "structure": {"cell": {"a": 9.075, "b": 4.211, "c": 6.537, "beta": 110.22}, "sites": [["Sc", "4i", 0.3567, 0, 0.2335], ["Pd", "4i", 0.353, 0, 0.8012], ["Zn", "2a", 0, 0, 0], ["Zn", "4i", 0.1189, 0, 0.4368]], "relaxed_in": "r²SCAN", "before_relaxation": {"source": "a calculated one from the Alexandria database", "space_group": "C2/m", "cell": {"a": 9.155, "b": 4.236, "c": 6.609, "beta": 110.04}, "sites": [["Sc", "4i", 0.3572, 0, 0.2326], ["Pd", "4i", 0.3516, 0, 0.802], ["Zn", "2a", 0, 0, 0], ["Zn", "4i", 0.1189, 0, 0.4369]]}}, "values": {"formation_energy_eV_per_atom": -0.64, "energy_above_hull_meV_per_atom": 14, "cohesive_energy_eV_per_atom": 3.59, "band_gap_eV": 0.0, "states_at_fermi_level_per_eV_per_atom": 0.53, "unenhanced_sommerfeld_coefficient_mJ_per_K2_per_mol_of_atoms": 1.26, "density_g_per_cm3": 7.07, "volume_Å3_per_atom": 16.75, "magnetic_order": "none", "dimensions_of_bonding": 3, "is_polar": false, "nearest_neighbours_Å": {"Zn–Zn": 2.56, "Pd–Zn": 2.59, "Sc–Pd": 2.72}, "neighbours": {"Sc": "4 Pd (1 at 2.72, 2 at 2.79 and 1 at 2.81 Å), 8 Zn at 2.90 to 3.13 Å and 3 Sc (1 at 3.56 and 2 at 3.66 Å)", "Pd": "5 Zn (3 at 2.59 and 2 at 2.68 Å), 4 Sc (1 at 2.72, 2 at 2.79 and 1 at 2.81 Å) and 1 Pd at 3.01 Å", "Zn1": "4 Pd at 2.59 Å, 2 Zn at 2.68 Å and 6 Sc (2 at 3.06 and 4 at 3.13 Å)", "Zn2": "4 Zn (1 at 2.56, 1 at 2.68 and 2 at 3.07 Å), 3 Pd (1 at 2.59 and 2 at 2.68 Å) and 5 Sc (1 at 2.90, 2 at 2.97 and 2 at 3.11 Å) [distorted cuboctahedron]"}, "lowest_mixture_of_other_formulas": [{"formula": "ScPdZn", "space_group": "Cmcm", "share_of_atoms": 0.771, "formation_energy_eV_per_atom": -0.739, "structure_is_from": "the Materials Project"}, {"formula": "PdZn3", "space_group": "I4/mmm", "share_of_atoms": 0.114, "formation_energy_eV_per_atom": -0.376, "structure_is_from": "the Materials Project"}, {"formula": "ScZn3", "space_group": "Pnma", "share_of_atoms": 0.114, "formation_energy_eV_per_atom": -0.359, "structure_is_by_analogy": true}], "energy_above_that_mixture_meV_per_atom": 14}, "notes_on_the_results": {"notes": ["No lower state came from starting with parallel or opposed spins."]}, "run_times": {"relaxation_and_ground_state": ["The learned potential PET-MAD, first guess at the structure, which DFT may not use (7 atoms): 13 s on 4 vCPUs (AMD EPYC).", "r²SCAN single point, 7 runs (7 atoms): from 10 s (288 k-points, light settings) to 28 s (288 k-points, spin-polarised, light settings) on 4 vCPUs (AMD EPYC), summing to 1.9 min.", "r²SCAN single point, 5 runs: from 9 s (7 atoms, 810 k-points) to 21 s (14 atoms, 144 k-points, spin-polarised, light settings) on 16 vCPUs (AMD EPYC), summing to 79 s.", "r²SCAN relaxation, 2 runs (7 atoms): 9 s (384 k-points, 6 steps) and 17 s (810 k-points, 4 steps) on 16 vCPUs (AMD EPYC).", "r²SCAN single point with band energies (7 atoms, 400 k-points, bands at 533 k-points): 13 s on 16 vCPUs (AMD EPYC).", "Together these used 40 vCPU-minutes."]}}